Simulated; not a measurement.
{"formula": "Ag2PdGaF6", "space_group": "P-1", "property": "effective masses", "method": {"name": "r²SCAN without spin–orbit coupling or phonons, as the bare bands' conductivity masses, averaged over each edge's carriers at 300 K", "program": "The DFT code and BoltzTraP2 26.3.1", "known_error": "We have no test on magnets or on bands as narrow as its holes', whose masses depend strongly on the functional, and whose real carriers often hop as small polarons."}, "notes": ["A carrier's mass is the harmonic mean over directions.", "The distance to the next band is the least at one k-point, among the states within 0.1 eV of the edge.", "The moments are held in their order, which a real crystal may have lost at 300 K. Another order, even of nearly the same energy, can halve or double a heavy mass.", "Values are capped at 50 mₑ. A heavier mass is only rough, and the interpolation's noise can make it far too light.", "The remaining notes are on the crystal's structure and ground state.", "r²SCAN can choose the wrong magnetic order, or give one to a crystal that really has none."], "caution": "Some of these results are doubtful; see the notes after them.", "values": {"electron_mass_mₑ": 0.76, "electron_masses_by_direction_mₑ": {"at 22° from [11−1]": 0.57, "at 22° from b": 0.68, "at 15° from c": 1.4}, "electron_density_of_states_mass_mₑ": 0.8, "effective_density_of_conduction_states_at_300_K_per_cm3": 1.8e+19, "distance_to_the_next_conduction_band_of_its_spin_eV": 0.65, "hole_mass_mₑ": 6.3, "hole_masses_by_direction_mₑ": {"at 4° from [01−1]": 2.9, "at 12° from the normal to the bc plane": 8.6, "at 13° from [011]": "over 50"}, "hole_density_of_states_mass_mₑ": 6.4, "effective_density_of_valence_states_at_300_K_per_cm3": 4.1e+20, "distance_to_the_next_valence_band_of_its_spin_eV": 0.12}, "structure": {"cell": {"a": 5.138, "b": 5.361, "c": 5.545, "alpha": 64.87, "beta": 74.03, "gamma": 88.67}, "sites": [["Ag", "2i", 0.1949, 0.8107, 0.4803], ["Pd", "1a", 0, 0, 0], ["Ga", "1e", 0.5, 0.5, 0], ["F", "2i", 0.2326, 0.3816, 0.8838], ["F", "2i", 0.2489, 0.4284, 0.3418], ["F", "2i", 0.4019, 0.8714, 0.8316]], "relaxed_in": "r²SCAN", "starting_structure": "a calculated one from the Alexandria database"}, "ground_state": {"method": "r²SCAN", "program": "dft", "energy_above_hull_meV_per_atom": 59, "magnetic_order": "antiferromagnetic"}, "notes_on_the_results": {"notes": ["Holes: 2.88 mₑ at 4° from [01−1], 8.62 at 12° from the normal to the bc plane and 70 at 13° from [011], with a harmonic mean of 6.28. Their density-of-states mass, with all bands and valleys, is 6.39 mₑ. At the edge's own wavevector, the next band of its spin lies 0.42 eV lower. Among the states within 0.1 eV of the edge, that vertical distance falls to about 0.12 eV.", "The gap of these bands, 1.11 eV, is well under HSE06's, 2.22, so their edges may be other states than the real ones, or have other shapes.", "The magnetic cell is twice as large as the crystal's primitive cell. That folds the bands, so the next band can be the same one, brought from another wavevector.", "The remaining notes are on the crystal's structure and ground state.", "Without a U, the gap in r²SCAN of a compound with moments on an open d shell can be several times too narrow."]}, "run_times": {"this_property": ["r²SCAN single point with band energies, 5 runs (20 atoms, 168 k-points, spin-polarised): from 33 s (bands at 99 k-points) to 73 s (bands at 320 k-points) on 16 vCPUs (AMD EPYC), summing to 4.8 min.", "BoltzTraP2, band interpolation and Boltzmann transport (20 atoms, 8 bands, 627 irreducible k-points): 9 s on 4 vCPUs (Intel Xeon).", "Together these used 77 vCPU-minutes."]}}